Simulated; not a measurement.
{"formula": "Cs2SeF6", "space_group": "P-3m1", "property": "band gap", "method": {"name": "HSE06, without phonons or spin–orbit coupling, but for the values that name the coupling", "program": "dft"}, "notes": ["HSE06's band edges were sought on its k-mesh, at points where the ground state's bands lie at or near their edges, and where its own levels pointed to a narrower gap. So a place that symmetry doesn't fix is usually taken from those bands, and is only rough.", "Coordinates of k are in the reciprocal axes of the conventional cell."], "structure": {"cell": {"a": 6.271, "c": 5.029}, "sites": [["Cs", "2d", "1/3", "2/3", 0.298], ["Se", "1a", 0, 0, 0], ["F", "6i", 0.1497, 0.8503, 0.7854]], "relaxed_in": "r²SCAN", "starting_structure": "a calculated one from the Open Quantum Materials Database"}, "values": {"band_gap_eV": 5.49, "gap_type": "indirect", "valence_top_at": "H", "conduction_bottom_at": "Γ", "least_direct_gap_eV": 5.75, "least_direct_gap_at": "near k = (0, 0, 0.25)", "band_gap_with_spin_orbit_eV": 5.44}, "ground_state": {"method": "r²SCAN", "program": "dft", "energy_above_hull_meV_per_atom": 0, "band_gap_eV": 4.51, "magnetic_order": "none"}, "notes_on_the_results": {"notes": ["The gap with spin–orbit coupling is HSE06's, less the 0.05 eV that the coupling takes from the gap in r²SCAN on this structure."], "on_the_method": {"known_error": "In our tests on ten ionic halides to which it gave 4 to 6 eV, HSE06 was 1.1 to 2.6 eV narrower than the measured band gap."}}, "run_times": {"this_property": ["HSE06 single point with band energies (9 atoms, 36 k-points, bands at 2 k-points): 8 s on 16 vCPUs (AMD EPYC).", "r²SCAN+SOC single point with band energies (9 atoms, 80 k-points, with a search for the band edges over many further k-points): 5 s on 16 vCPUs (AMD EPYC).", "Together these used 3.5 vCPU-minutes.", "Of these, the runs added for a study of the band edges with spin–orbit coupling (methods run: r²SCAN+SOC) used 80 vCPU-seconds.", "A calculation may also rest on runs that weren't added for it."]}}